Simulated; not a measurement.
{"material": "amorphous SiO₂/largely crystalline HfO₂ with an oxide layer of 50% Ga and 50% Zr", "family": "dipole layers between amorphous silica and largely crystalline hafnia", "design": {"dopant": "Zr", "codopant": "Ga", "share": 50}, "added_cations_1e14_per_cm2": {"Ga": 3.63, "Zr": 3.63}, "method": "Learned potentials made this structure. NEP89 quenched the two films, and PET-MAD relaxed them, and then, with every mass set to 25 u, melted the middle of the stack at 5000 K, held it at 3200 K for 4.5 ps, cooled it to 1400 K in 9 ps and then to 100 K, and relaxed it. r²SCAN at 500 eV (PAW, Γ point, dipole correction) then relaxed it for up to 12 steps, towards 0.12 eV/Å. Atoms tagged 0 stayed where the potentials put them, and those tagged 2 moved as one body. The undoped stacks' and crystalline oxides' values were calculated beforehand in the DFT code, with the same PAW files. A threshold shift is the vacuum step of a blank, which is the same stack with a layer of HfO₂, less this stack's.", "check_against_measurements": "This method missed its check: for six elements, differences between mean shifts were 0.32 V off, where 0.25 was allowed and predicting no change gives 0.44. That supports a large change's direction, and not its size. The other quantities are unchecked. No measured shift was compared for Ga. No measured shift was compared for Zr.", "limits": "There is no silicon channel, gate metal or fixed charge, and the layer was put at the interface by hand. The potentials have no explicit long-range electrostatics. PET-MAD's energies favour large dipoles more than r²SCAN's do, so it probably exaggerates differences between layers. The slab's free faces can set its gap. The melt's height is fixed by an assumed volume for each oxide, which the added thickness mostly repeats.", "note": "This is one small glass. Its step scatters from glass to glass by 0.6 to 1.2 V, depending on the layer, so only the mean of many is a prediction. A state's shares are as the DFT code divides it among the atoms, and another division would give other shares.", "zero_of_the_shifts": "The blank only adds HfO₂ to HfO₂, which should shift nothing, yet its vacuum step lies 0.26 ± 0.05 V from that of the stack with no layer, for an unknown cause. So the zero of these shifts is unsure by about that much, and those from the blank were mostly more negative than the measured ones.", "threshold_shift_of_all_cells_V": {"mean": 0.006, "standard_error": 0.062, "cells": 125, "mean_from_the_stack_with_no_layer": 0.278}, "r2SCAN": {"vacuum_step_hafnia_less_silica_eV": -1.872, "slab_gap_eV": 4.112, "highest_filled_state_shares": {"O": 0.95, "Si": 0.0, "Hf": 0.04, "Ga": 0.0, "Zr": 0.0}, "lowest_empty_state_shares": {"O": 0.45, "Si": 0.0, "Hf": 0.54, "Ga": 0.0, "Zr": 0.0}, "threshold_shift_V": 0.197, "largest_force_left_eV_per_angstrom": 0.073, "dopants": {"Ga": {"effective_coordination_number": 4.07, "oxygen_bond_angstrom": 1.852, "share_of_its_oxygens_on_Si": 0.67, "share_of_its_oxygens_on_Hf": 0.2}, "Zr": {"effective_coordination_number": 5.22, "oxygen_bond_angstrom": 2.071, "share_of_its_oxygens_on_Si": 0.24, "share_of_its_oxygens_on_Hf": 0.59}}, "Si_O_Si_bridges": 40, "oxygens_on_one_Si": 16, "O_O_bonds": 0}, "structure_from_the_learned_potentials": {"cell_angstrom": [10.5, 10.5, 29.0], "elements": "O O O Si O O O Si Si Si O O O O Si O O O O O O O O O O Si Si O O O Si Si O Si O O Si O O O Si Si Si O Si O O Si O O O O O O O O Si O Si O O Si Si O Si O Si Si O Si O O O Hf O O Hf O O Hf O O O Hf O O Hf Hf Hf O O Hf Hf O O O Hf Hf O O O O O O O Hf O Hf Hf Hf O O O O O O O Hf O O Hf O O Hf O Hf O O O Hf Hf O Hf O O O O O O O O Hf Hf O Ga O O O O Zr O Ga Zr Zr O O O O O O O Ga O O Zr Ga", "tags": "1001110110101101100000101001101011100010000010100111001000101100001101112212211111121222211122112122221221111212122211112211211111112121122221211111111111111111111111", "positions_angstrom": [[8.7, 2.37, 12.079], [8.244, 7.063, 5.157], [1.873, 1.411, 6.976], [3.448, 1.55, 16.554], [1.565, 9.369, 12.024], [2.454, 6.191, 10.091], [1.326, 9.439, 7.245], [6.527, 5.996, 10.72], [0.204, 3.021, 9.388], [7.905, 9.722, 8.452], [0.817, 3.054, 12.85], [9.821, 8.393, 6.435], [7.74, 3.732, 14.03], [4.604, 4.265, 13.209], [4.308, 3.884, 6.366], [4.243, 3.572, 10.668], [6.62, 4.548, 11.482], [9.495, 9.501, 8.782], [7.973, 9.884, 5.242], [5.726, 4.216, 5.642], [7.394, 2.097, 5.509], [3.8, 10.243, 7.47], [4.924, 6.186, 10.714], [7.485, 3.846, 7.559], [7.317, 5.8, 9.316], [7.238, 3.66, 5.946], [0.405, 1.994, 6.726], [2.745, 6.349, 12.569], [10.288, 5.101, 14.207], [1.698, 5.361, 7.712], [7.48, 8.926, 11.319], [2.68, 9.256, 8.093], [1.826, 3.458, 9.327], [2.842, 9.664, 11.137], [0.189, 1.961, 10.646], [7.784, 0.582, 7.572], [1.443, 4.853, 6.182], [3.001, 4.612, 5.671], [0.118, 2.8, 15.376], [8.394, 4.509, 5.167], [8.338, 4.94, 8.417], [3.43, 1.327, 7.366], [1.965, 6.646, 8.651], [0.536, 7.417, 8.708], [7.549, 2.39, 13.209], [4.382, 4.26, 7.969], [9.558, 4.233, 9.375], [0.031, 8.687, 7.838], [7.431, 8.528, 7.414], [2.389, 9.797, 9.588], [7.111, 9.597, 9.863], [7.71, 1.056, 14.115], [0.649, 3.451, 6.089], [0.347, 5.81, 5.378], [8.989, 9.205, 11.693], [4.195, 2.248, 6.278], [9.213, 5.822, 5.693], [9.158, 5.789, 7.32], [0.781, 3.812, 14.264], [9.852, 1.128, 5.845], [3.71, 0.438, 11.651], [5.28, 3.715, 11.907], [8.248, 0.815, 6.018], [3.086, 7.684, 8.033], [8.273, 8.459, 5.999], [10.147, 2.132, 8.121], [3.492, 6.765, 11.215], [3.506, 3.429, 9.22], [3.798, 1.894, 8.838], [10.268, 1.986, 12.202], [3.804, 8.354, 11.203], [7.162, 7.329, 11.383], [9.115, 1.094, 21.567], [5.192, 9.931, 22.268], [4.851, 1.63, 17.406], [3.918, 2.788, 23.465], [5.391, 6.251, 21.955], [8.328, 6.517, 15.729], [9.493, 7.953, 21.206], [0.637, 3.099, 18.06], [10.118, 4.653, 17.344], [8.216, 2.35, 16.302], [4.606, 5.495, 16.021], [2.811, 7.814, 23.212], [4.766, 7.959, 17.582], [1.023, 4.464, 21.772], [5.285, 2.718, 21.925], [7.745, 1.051, 23.103], [0.353, 6.46, 21.755], [5.328, 9.374, 20.201], [4.738, 2.578, 19.895], [5.022, 0.66, 19.353], [2.571, 4.467, 23.075], [3.372, 9.769, 23.66], [8.811, 3.98, 21.284], [7.258, 6.778, 20.906], [10.452, 2.662, 22.032], [1.41, 10.161, 17.885], [5.99, 8.2, 22.757], [6.84, 6.039, 23.453], [3.777, 4.371, 21.43], [6.305, 4.437, 21.548], [2.135, 4.611, 14.673], [8.705, 9.572, 23.066], [1.116, 8.409, 22.302], [0.767, 6.407, 18.275], [6.943, 0.946, 18.573], [9.488, 0.928, 15.505], [7.709, 4.911, 19.717], [7.966, 7.673, 22.627], [2.038, 8.212, 18.046], [9.114, 2.721, 23.585], [8.386, 9.759, 19.917], [1.44, 2.797, 23.637], [1.541, 6.223, 23.516], [1.095, 0.805, 22.097], [6.534, 9.656, 12.477], [8.488, 7.841, 19.397], [10.322, 0.72, 13.302], [0.082, 2.536, 19.863], [10.202, 9.901, 21.504], [3.844, 7.841, 21.554], [9.611, 5.975, 19.66], [3.98, 4.469, 19.396], [6.128, 0.108, 23.843], [6.676, 2.773, 17.522], [3.284, 10.2, 18.94], [7.304, 6.584, 18.373], [0.322, 9.92, 16.121], [3.666, 8.114, 19.38], [8.8, 4.445, 15.609], [9.836, 7.969, 17.941], [7.877, 4.365, 22.95], [4.612, 6.284, 19.826], [6.408, 0.99, 21.539], [2.136, 4.544, 18.457], [5.893, 4.365, 18.656], [6.638, 2.804, 23.433], [9.27, 6.097, 22.963], [3.794, 0.992, 21.589], [3.996, 6.079, 23.474], [8.907, 1.128, 19.308], [2.67, 1.188, 23.236], [2.169, 1.832, 17.567], [3.962, 4.264, 14.878], [0.021, 8.019, 13.916], [6.089, 8.111, 15.259], [0.839, 6.781, 16.173], [3.638, 2.519, 15.324], [6.26, 6.465, 16.585], [1.676, 6.79, 20.071], [6.88, 9.694, 14.417], [9.734, 8.018, 15.843], [4.223, 8.867, 15.795], [6.991, 4.521, 16.464], [10.053, 1.249, 17.623], [6.014, 2.206, 12.423], [3.065, 10.493, 16.279], [8.407, 9.62, 15.44], [8.135, 3.106, 18.936], [0.348, 10.263, 19.613], [10.44, 9.42, 12.694], [2.97, 7.886, 14.801], [5.136, 10.419, 14.5], [1.579, 6.662, 14.172], [5.114, 0.433, 12.715]]}, "structure_after_r2SCAN": {"cell_angstrom": [10.5, 10.5, 29.0], "elements": "O O O Si O O O Si Si Si O O O O Si O O O O O O O O O O Si Si O O O Si Si O Si O O Si O O O Si Si Si O Si O O Si O O O O O O O O Si O Si O O Si Si O Si O Si Si O Si O O O Hf O O Hf O O Hf O O O Hf O O Hf Hf Hf O O Hf Hf O O O Hf Hf O O O O O O O Hf O Hf Hf Hf O O O O O O O Hf O O Hf O O Hf O Hf O O O Hf Hf O Hf O O O O O O O O Hf Hf O Ga O O O O Zr O Ga Zr Zr O O O O O O O Ga O O Zr Ga", "tags": "1001110110101101100000101001101011100010000010100111001000101100001101112212211111121222211122112122221221111212122211112211211111112121122221211111111111111111111111", "positions_angstrom": [[8.611, 2.559, 11.955], [8.244, 7.063, 5.157], [1.873, 1.411, 6.976], [3.236, 1.967, 16.43], [1.523, 9.515, 12.016], [2.456, 6.246, 10.11], [1.326, 9.439, 7.245], [6.527, 6.135, 10.682], [0.204, 3.05, 9.361], [7.905, 9.722, 8.452], [0.621, 3.401, 12.76], [9.821, 8.393, 6.435], [7.687, 3.991, 13.896], [4.56, 4.538, 13.126], [4.308, 3.884, 6.366], [4.199, 3.674, 10.632], [6.596, 4.687, 11.438], [9.495, 9.501, 8.782], [7.973, 9.884, 5.242], [5.726, 4.216, 5.642], [7.394, 2.097, 5.509], [3.8, 10.243, 7.47], [4.918, 6.336, 10.714], [7.485, 3.846, 7.559], [7.341, 5.867, 9.299], [7.238, 3.66, 5.946], [0.405, 1.994, 6.726], [2.703, 6.578, 12.594], [10.11, 5.482, 14.117], [1.698, 5.361, 7.712], [7.422, 9.072, 11.317], [2.68, 9.256, 8.093], [1.822, 3.474, 9.296], [2.793, 9.786, 11.105], [0.188, 2.034, 10.646], [7.784, 0.582, 7.572], [1.443, 4.853, 6.182], [3.001, 4.612, 5.671], [-0.108, 3.183, 15.279], [8.394, 4.509, 5.167], [8.338, 4.94, 8.417], [3.43, 1.327, 7.366], [1.965, 6.646, 8.651], [0.536, 7.417, 8.708], [7.478, 2.639, 13.1], [4.382, 4.26, 7.969], [9.555, 4.25, 9.364], [0.031, 8.687, 7.838], [7.431, 8.528, 7.414], [2.328, 9.841, 9.559], [7.066, 9.667, 9.833], [7.63, 1.326, 14.036], [0.649, 3.451, 6.089], [0.347, 5.81, 5.378], [8.906, 9.432, 11.71], [4.195, 2.248, 6.278], [9.213, 5.822, 5.693], [9.158, 5.789, 7.32], [0.577, 4.178, 14.164], [9.852, 1.128, 5.845], [3.639, 0.588, 11.568], [5.223, 3.913, 11.853], [8.248, 0.815, 6.018], [3.086, 7.684, 8.033], [8.273, 8.459, 5.999], [10.147, 2.132, 8.121], [3.47, 6.898, 11.221], [3.493, 3.436, 9.194], [3.798, 1.894, 8.838], [10.18, 2.22, 12.154], [3.771, 8.491, 11.178], [7.167, 7.461, 11.368], [8.828, 1.619, 21.472], [4.904, 10.455, 22.173], [4.605, 2.097, 17.326], [3.63, 3.313, 23.371], [5.103, 6.776, 21.86], [8.15, 6.893, 15.643], [9.204, 8.482, 21.108], [0.421, 3.546, 17.963], [9.864, 5.06, 17.26], [7.969, 2.718, 16.243], [4.343, 5.916, 15.878], [2.524, 8.338, 23.117], [4.537, 8.41, 17.496], [0.736, 4.989, 21.678], [4.997, 3.243, 21.83], [7.458, 1.576, 23.008], [0.066, 6.985, 21.66], [5.083, 9.887, 20.109], [4.508, 3.118, 19.795], [4.773, 1.187, 19.276], [2.284, 4.992, 22.98], [3.085, 10.293, 23.566], [8.519, 4.485, 21.194], [6.978, 7.307, 20.804], [10.165, 3.187, 21.937], [1.184, 10.618, 17.827], [5.703, 8.724, 22.662], [6.552, 6.563, 23.358], [3.49, 4.896, 21.335], [6.018, 4.961, 21.453], [1.941, 4.942, 14.597], [8.418, 10.097, 22.971], [0.829, 8.934, 22.208], [0.531, 6.847, 18.233], [6.678, 1.455, 18.522], [9.29, 1.302, 15.469], [7.443, 5.414, 19.612], [7.679, 8.198, 22.532], [1.793, 8.68, 18.018], [8.826, 3.246, 23.49], [8.146, 10.269, 19.782], [1.153, 3.322, 23.542], [1.254, 6.747, 23.421], [0.808, 1.33, 22.002], [6.439, 9.829, 12.435], [8.233, 8.34, 19.295], [10.264, 0.998, 13.278], [-0.178, 3.034, 19.771], [9.915, 10.426, 21.409], [3.557, 8.366, 21.459], [9.335, 6.464, 19.599], [3.738, 4.984, 19.296], [5.841, 0.633, 23.748], [6.426, 3.238, 17.394], [3.046, 10.706, 18.846], [7.096, 7.04, 18.254], [0.125, 10.326, 16.067], [3.465, 8.633, 19.275], [8.608, 4.837, 15.49], [9.616, 8.399, 17.865], [7.59, 4.889, 22.856], [4.364, 6.789, 19.744], [6.121, 1.514, 21.444], [1.887, 5.006, 18.384], [5.62, 4.905, 18.464], [6.351, 3.328, 23.338], [8.982, 6.622, 22.868], [3.507, 1.516, 21.494], [3.709, 6.604, 23.379], [8.649, 1.645, 19.21], [2.383, 1.712, 23.141], [1.944, 2.293, 17.407], [3.786, 4.633, 14.734], [-0.121, 8.338, 13.882], [5.9, 8.445, 15.187], [0.687, 7.154, 16.134], [3.476, 2.881, 15.169], [6.031, 6.825, 16.486], [1.395, 7.232, 20.019], [6.749, 9.978, 14.373], [9.56, 8.381, 15.774], [4.045, 9.291, 15.693], [6.737, 4.9, 16.238], [9.84, 1.698, 17.556], [5.937, 2.415, 12.363], [2.889, 10.904, 16.181], [8.207, 9.962, 15.483], [7.85, 3.617, 18.828], [0.115, 10.744, 19.547], [10.388, 9.718, 12.645], [2.778, 8.345, 14.69], [5.03, 10.77, 14.412], [1.46, 7.018, 14.142], [5.05, 0.664, 12.609]]}, "run_times": ["melt and quench of 2 cells with the learned potential PET-MAD, 64 runs (166 atoms): 2,154 to 4,766 s each on 4 vCPUs (AMD EPYC, Intel Xeon).", "r²SCAN relaxation, 128 runs (166 atoms): 99 to 749 s each on 16 vCPUs (AMD EPYC, Intel Xeon).", "HSE06 single point, 4 runs (166 atoms): 464 to 892 s each on 16 vCPUs (AMD EPYC, Intel Xeon)."]}